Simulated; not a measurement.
{"series": "decomposition of an adsorbed fragment, as the crystal changes (reaction: SiH₂* → SiH* + H*; face: (001)-2×1; cover of the other sites: none; site: neighbouring atoms of two dimers in one row, bridged)", "what_changes": "the crystal", "about": "These values are gathered from the members' own records, and the series may have further members that aren't given here. A pair of members is compared in the methods that have both. The methods disagree on it if two put it in opposite orders, each by more than any stated margin, and it's otherwise too close to tell if one is within that margin. Signs are counted likewise. A percentage is null where the mean size is within the margin. Agreement between methods doesn't show that they're right.", "quantities": [{"quantity": "the barrier from the lowest earlier minimum on the surface to the saddle, in eV", "methods_and_checks": ["Plane-wave PAW DFT on slabs in the DFT code, with no zero-point terms. A learned potential proposed the structures, r²SCAN+rVV10 converged them, and any other method is a single point on those. This sort of step missed our check against measurements. Against a barrier that we estimated from the measured lifetime of SiH₃ on Si(001) and an assumed prefactor, with zero-point terms added and the lowest of our mechanisms, r²SCAN+rVV10 was 0.34 eV too low (36% of its size). On the same structures the error was 0.34 eV (37%) in HSE06-D3(BJ), 0.53 eV (56%) in rev-vdW-DF2, 0.40 eV (43%) in RPBE. RPBE has no dispersion term, so can put a state that dispersion binds, as it does a large adsorbed molecule, far too high. The methods' agreement is therefore also counted without it."], "members": [{"member": "Ge, bridging neighbouring atoms of two dimers in one row (Ge and Ge)", "r²SCAN+rVV10": 1.12, "HSE06-D3(BJ)": 1.17, "rev-vdW-DF2": 1.06, "RPBE": 1.13}, {"member": "Si, bridging neighbouring atoms of two dimers in one row (Si and Si)", "note": "Its own record lists a doubt.", "r²SCAN+rVV10": 1.02, "HSE06-D3(BJ)": 1.14, "rev-vdW-DF2": 0.75, "RPBE": 0.79}], "agreement": {"margin": 0.03, "all methods but RPBE": {"on_each_member's_sign": {"agree": 2, "disagree": 0}, "on_each_pair's_order": {"agree": 0, "disagree": 0, "too_close_to_tell": 1}}, "all methods": {"on_each_member's_sign": {"agree": 2, "disagree": 0}, "on_each_pair's_order": {"agree": 0, "disagree": 0, "too_close_to_tell": 1}}, "HSE06-D3(BJ) against r²SCAN+rVV10": {"on_each_member's_sign": {"agree": 2, "disagree": 0}, "on_each_pair's_order": {"agree": 0, "disagree": 0, "too_close_to_tell": 1}, "mean_difference": 0.085, "mean_absolute_difference_as_percent_of_the_mean_size": 7.9, "mean_absolute_difference_in_changes_between_members_as_percent_of_their_mean_size": 70.0}, "rev-vdW-DF2 against r²SCAN+rVV10": {"on_each_member's_sign": {"agree": 2, "disagree": 0}, "on_each_pair's_order": {"agree": 1, "disagree": 0}, "mean_difference": -0.165, "mean_absolute_difference_as_percent_of_the_mean_size": 15.4, "mean_absolute_difference_in_changes_between_members_as_percent_of_their_mean_size": 210.0}, "RPBE against r²SCAN+rVV10": {"on_each_member's_sign": {"agree": 2, "disagree": 0}, "on_each_pair's_order": {"agree": 1, "disagree": 0}, "mean_difference": -0.11, "mean_absolute_difference_as_percent_of_the_mean_size": 11.2, "mean_absolute_difference_in_changes_between_members_as_percent_of_their_mean_size": 240.0}}}, {"quantity": "the largest rise on the whole way from the reactants to the products, any desorption included, in eV", "methods_and_checks": ["Plane-wave PAW DFT on slabs in the DFT code, with no zero-point terms. A learned potential proposed the structures, r²SCAN+rVV10 converged them, and any other method is a single point on those. This sort of step missed our check against measurements. Against a barrier that we estimated from the measured lifetime of SiH₃ on Si(001) and an assumed prefactor, with zero-point terms added and the lowest of our mechanisms, r²SCAN+rVV10 was 0.34 eV too low (36% of its size). On the same structures the error was 0.34 eV (37%) in HSE06-D3(BJ), 0.53 eV (56%) in rev-vdW-DF2, 0.40 eV (43%) in RPBE. RPBE has no dispersion term, so can put a state that dispersion binds, as it does a large adsorbed molecule, far too high. The methods' agreement is therefore also counted without it."], "members": [{"member": "Ge, bridging neighbouring atoms of two dimers in one row (Ge and Ge)", "r²SCAN+rVV10": 1.12, "HSE06-D3(BJ)": 1.17, "rev-vdW-DF2": 1.06, "RPBE": 1.13}, {"member": "Si, bridging neighbouring atoms of two dimers in one row (Si and Si)", "note": "Its own record lists a doubt.", "r²SCAN+rVV10": 1.02, "HSE06-D3(BJ)": 1.14, "rev-vdW-DF2": 0.75, "RPBE": 0.79}], "agreement": {"margin": 0.03, "all methods but RPBE": {"on_each_member's_sign": {"agree": 2, "disagree": 0}, "on_each_pair's_order": {"agree": 0, "disagree": 0, "too_close_to_tell": 1}}, "all methods": {"on_each_member's_sign": {"agree": 2, "disagree": 0}, "on_each_pair's_order": {"agree": 0, "disagree": 0, "too_close_to_tell": 1}}, "HSE06-D3(BJ) against r²SCAN+rVV10": {"on_each_member's_sign": {"agree": 2, "disagree": 0}, "on_each_pair's_order": {"agree": 0, "disagree": 0, "too_close_to_tell": 1}, "mean_difference": 0.085, "mean_absolute_difference_as_percent_of_the_mean_size": 7.9, "mean_absolute_difference_in_changes_between_members_as_percent_of_their_mean_size": 70.0}, "rev-vdW-DF2 against r²SCAN+rVV10": {"on_each_member's_sign": {"agree": 2, "disagree": 0}, "on_each_pair's_order": {"agree": 1, "disagree": 0}, "mean_difference": -0.165, "mean_absolute_difference_as_percent_of_the_mean_size": 15.4, "mean_absolute_difference_in_changes_between_members_as_percent_of_their_mean_size": 210.0}, "RPBE against r²SCAN+rVV10": {"on_each_member's_sign": {"agree": 2, "disagree": 0}, "on_each_pair's_order": {"agree": 1, "disagree": 0}, "mean_difference": -0.11, "mean_absolute_difference_as_percent_of_the_mean_size": 11.2, "mean_absolute_difference_in_changes_between_members_as_percent_of_their_mean_size": 240.0}}}, {"quantity": "the reaction energy, in eV", "methods_and_checks": ["Plane-wave PAW DFT on slabs in the DFT code, with no zero-point terms. A learned potential proposed the structures, r²SCAN+rVV10 converged them, and any other method is a single point on those. This sort of step missed our check against measurements. Against a barrier that we estimated from the measured lifetime of SiH₃ on Si(001) and an assumed prefactor, with zero-point terms added and the lowest of our mechanisms, r²SCAN+rVV10 was 0.34 eV too low (36% of its size). On the same structures the error was 0.34 eV (37%) in HSE06-D3(BJ), 0.53 eV (56%) in rev-vdW-DF2, 0.40 eV (43%) in RPBE. RPBE has no dispersion term, so can put a state that dispersion binds, as it does a large adsorbed molecule, far too high. The methods' agreement is therefore also counted without it."], "members": [{"member": "Ge, bridging neighbouring atoms of two dimers in one row (Ge and Ge)", "r²SCAN+rVV10": -0.26, "HSE06-D3(BJ)": -0.22, "rev-vdW-DF2": -0.13, "RPBE": -0.06}, {"member": "Si, bridging neighbouring atoms of two dimers in one row (Si and Si)", "note": "Its own record lists a doubt.", "r²SCAN+rVV10": -0.42, "HSE06-D3(BJ)": -0.4, "rev-vdW-DF2": -0.58, "RPBE": -0.48}], "agreement": {"margin": 0.03, "all methods but RPBE": {"on_each_member's_sign": {"agree": 2, "disagree": 0}, "on_each_pair's_order": {"agree": 1, "disagree": 0}}, "all methods": {"on_each_member's_sign": {"agree": 2, "disagree": 0}, "on_each_pair's_order": {"agree": 1, "disagree": 0}}, "HSE06-D3(BJ) against r²SCAN+rVV10": {"on_each_member's_sign": {"agree": 2, "disagree": 0}, "on_each_pair's_order": {"agree": 1, "disagree": 0}, "mean_difference": 0.03, "mean_absolute_difference_as_percent_of_the_mean_size": 8.8, "mean_absolute_difference_in_changes_between_members_as_percent_of_their_mean_size": 12.5}, "rev-vdW-DF2 against r²SCAN+rVV10": {"on_each_member's_sign": {"agree": 2, "disagree": 0}, "on_each_pair's_order": {"agree": 1, "disagree": 0}, "mean_difference": -0.015, "mean_absolute_difference_as_percent_of_the_mean_size": 42.6, "mean_absolute_difference_in_changes_between_members_as_percent_of_their_mean_size": 181.2}, "RPBE against r²SCAN+rVV10": {"on_each_member's_sign": {"agree": 2, "disagree": 0}, "on_each_pair's_order": {"agree": 1, "disagree": 0}, "mean_difference": 0.07, "mean_absolute_difference_as_percent_of_the_mean_size": 38.2, "mean_absolute_difference_in_changes_between_members_as_percent_of_their_mean_size": 162.5}}}]}